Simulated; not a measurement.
{"formula": "Ti4ZnN2", "space_group": "Cmcm", "property": "surface energy and work function", "of": {"face": "(0 0 1)", "terminations": ["Ti, with N at 0.47 Å beneath it as cut", "TiZn, with Ti at 1.58 Å beneath it as cut"]}, "method": {"name": "r²SCAN on a slab", "program": "dft", "known_error": "In our r²SCAN tests, work functions were 0.2 eV too low on average and up to 0.7 (37 faces of 16 crystals), and five elements' mean surface energies within 21% of measurement; compounds' are untested."}, "notes": ["The surface stress is rough: in our test on one face of a metal, it went from 0.8 to 1.9 N/m with the mesh and the thickness.", "The cut breaks 31.4 Ti–Ti (2.84 to 3.22 Å), 18.8 Ti–Zn (2.59 to 2.93 Å) and 6.3 Ti–N (2.11 Å) bonds per nm², for the two new faces together.", "The slab's two sides differ, so its energy and stress are their means, and any pair of numbers is in the order of the terminations.", "The slab is bare and stoichiometric. A learned potential (PET-OMat) chose its cut and starting positions, from which r²SCAN relaxed it, with its middle held. A reconstruction may have been missed, and no other thickness was tried."], "values": {"mean_surface_energy_J_per_m2": 2.28, "work_function_eV": [3.64, 4.16], "mean_tensile_surface_stress_averaged_over_directions_N_per_m": 3.6, "outer_atoms_move_out_from_slab_middle_A": [{"Ti": -0.04}, {"Ti": -0.16, "Zn": 0.33}]}, "structure": {"cell": {"a": 3.081, "b": 10.35, "c": 10.769}, "sites": [["Ti", "4a", 0, 0, 0], ["Ti", "4c", 0, 0.4157, 0.25], ["Ti", "8f", 0, 0.2579, 0.6036], ["Zn", "4c", 0, 0.1111, 0.25], ["N", "8f", 0, 0.3663, 0.0603]], "relaxed_in": "r²SCAN", "starting_structure": "a calculated one from the Alexandria database", "slab": {"atoms": 14, "thickness_A": 10.8, "surface_cell": {"a": 3.08, "b": 5.4, "gamma": 73.4}}}, "ground_state": {"method": "r²SCAN", "program": "dft", "energy_above_hull_meV_per_atom": 16, "magnetic_order": "none"}, "run_times": {"this_property": ["The learned potential PET-OMat, first guess at the structure, which DFT may not use (14 atoms): 8 s on 4 vCPUs (AMD EPYC).", "The learned potential PET-OMat, screening and relaxations of candidate slabs, 3 runs (at most 112 atoms): from 37 s (1 face) to 4.4 min (13 faces) on 16 vCPUs, summing to 6.0 min.", "r²SCAN relaxation in a fixed cell (70 atoms, 24 k-points, cell with vacuum, 5 steps): 91 s on 16 vCPUs (AMD EPYC).", "r²SCAN relaxation in a fixed cell (14 atoms, 84 k-points, cell with vacuum, 6 steps): 1.9 min on 4 vCPUs (Intel Xeon 6975P-C).", "r²SCAN single point (70 atoms, 48 k-points, cell with vacuum): 5 s on one H100 GPU.", "r²SCAN single point, 3 runs (14 atoms): from 21 s (1,386 k-points) to 65 s (1,392 k-points) on 16 vCPUs, summing to 2.4 min.", "r²SCAN relaxation in a fixed cell, 2 runs (cell with vacuum): 47 s (56 atoms, 24 k-points, 6 steps) and 77 s (28 atoms, 48 k-points, 5 steps) on 16 vCPUs.", "r²SCAN single point, 4 runs: from 46 s (14 atoms, 1,404 k-points) to 92 s (28 atoms, 702 k-points) on 16 vCPUs (Intel Xeon), summing to 4.2 min.", "Together these used 4.4 vCPU-hours and 5 s of an H100.", "These runs were for 4 cuts of its faces together."]}}